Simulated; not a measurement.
{"formula": "Zr2Ga", "space_group": "I4/mcm", "property": "relaxed structure and ground state", "method": {"name": "r²SCAN+rVV10", "program": "dft", "in_general": "The crystal is relaxed with density functional theory in a plane-wave PAW code, using r²SCAN+rVV10, with spin. That is r²SCAN, a meta-GGA functional, with the nonlocal rVV10 term for dispersion forces. DFT starts from a learned potential's guess (PET-MAD or PET-OMat) where that lies near the starting structure, and from the starting structure too where the guess goes far. A few collinear magnetic orders are tried wherever a moment survives, and the relaxation keeps the starting symmetry unless such an order lowers it. All this is at 0 K, for perfectly ordered crystals, without zero-point energy, spin–orbit coupling or a Hubbard U."}, "values": {"volume_Å3_per_atom": 20.17, "density_g_per_cm3": 6.92, "formation_energy_eV_per_atom": -0.541, "cohesive_energy_eV_per_atom": 5.54, "band_gap_eV": 0.0, "magnetic_order": "none"}, "structure": {"cell": {"a": 6.678, "c": 5.427}, "sites": [["Zr", "8h", 0.1539, 0.6539, 0], ["Ga", "4a", 0, 0, 0.25]], "relaxed_in": "r²SCAN+rVV10", "starting_structure": "a measured one from the Crystallography Open Database", "before_relaxation": {"space_group": "I4/mcm", "cell": {"a": 6.708, "c": 5.437}, "sites": [["Zr", "8h", 0.1543, 0.6543, 0], ["Ga", "4a", 0, 0, 0.25]]}}, "measured": ["Measured at an unlisted temperature: a = 6.708 Å and c = 5.437 Å (Havinga et al., Journal of the Less-Common Metals 27, 169, 1972; COD 1524521). The relaxed volume is 1.1% smaller. In the measured cell, the relaxed fractional coordinates put every atom within 0.01 Å of its measured place."], "notes_on_the_results": {"notes": ["Relaxed Zr₂Ga: space group I4/mcm, 6 atoms in the primitive cell, 20.17 Å³ per atom, 6.92 g/cm³", "Neighbours: Zr has 4 Ga at 2.87 Å and 11 Zr (1 at 2.91 and 10 at 3.26 to 3.58 Å). Ga has 2 Ga at 2.71 Å and 8 Zr at 2.87 Å.", "Formation energy: −0.541 eV per atom, from ω-Zr (space group P6/mmm, lower in r²SCAN+rVV10 than its usual form) and α-Ga (space group Cmce).", "Magnetism: no moments. No lower state came from starting with parallel or opposed spins.", "Band gap (r²SCAN+rVV10): none, so it is a metal. The density of states at the Fermi level, averaged over about 0.1 eV, is 0.83 per eV per atom."]}, "run_times": {"this_calculation": ["r²SCAN+rVV10 single point, 10 runs: from 4 s (6 atoms, 256 k-points, light settings) to 16 s (6 atoms, 256 k-points, spin-polarised, light settings) on 4 vCPUs, summing to 77 s.", "r²SCAN+rVV10 single point (12 atoms, 128 k-points, spin-polarised, light settings): 7 s on 16 vCPUs (AMD EPYC).", "r²SCAN+rVV10 relaxation (6 atoms, 7×7×7 k-mesh, 7 steps): 15 s on 4 vCPUs (AMD EPYC).", "r²SCAN+rVV10 relaxation (6 atoms, 9×9×9 k-mesh, 4 steps): 7 s on 16 vCPUs (AMD EPYC).", "r²SCAN+rVV10 single point with band energies (6 atoms, 360 k-points, bands at 163 k-points): 8 s on 4 vCPUs (AMD EPYC).", "Together these used 10 vCPU-minutes."]}}